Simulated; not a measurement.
{"film": "amorphous InGaZnO₄", "defect": "one added H", "method": "Plane-wave PAW DFT in VASP 6.6.1, with the potentials In_d, Ga_d_GW, Zn, O and H, at 450 eV, in a periodic amorphous cell of about 72 metal atoms, made self-consistent at the one k-point (¼, ¼, ¼). Each run begins with a rough one in PBEsol, which in a charged cell gives a BRMIX warning, as it starts from neutral atoms. Every run is a single point at a structure that r²SCAN relaxed in our DFT code, in a cell that a learned potential had quenched. A defect's structure is a minimum from a search about one site. It needn't be the lowest there, nor its charge the stable one. The cell has one defect for about 100 O, and a uniform background cancels any charge. Its O are matched to the perfect film's by the least movement, which also names any vacant site, and a distance from the defect is from the nearest of that site and its H. r²SCAN and LAK are meta-GGAs, and HSE06 is a screened hybrid. A quadrupole coupling, as NMR sees it, is C_Q = eQV_zz/h, where V_zz is the largest principal value in size of the electric field gradient at the nucleus, with the atoms at rest and no spin. η is that tensor's asymmetry, from 0 to 1, and near 1 the sign of C_Q means little. Q is 2.85783 for ²H, −25.58 for ¹⁷O, 772 for ¹¹⁵In, 107 for ⁷¹Ga and 122 for ⁶⁷Zn, in mb (Pyykkö, Mol. Phys. 116, 1328, 2018), the last good to 8%. The cores are frozen, so their polarisation is left out. The atoms described are any H, any hydroxyl's O, the nearest metal to any H on metal and, where electrons are trapped, the nearby metal or pair of metals whose spheres gain most s electrons in r²SCAN. Beside an H, those must also match the metals that hold the electrons in our DFT code. If that leaves no O or no metal, the most changed one is added, which is that within 4 Å whose 1s level the defect moves most, up or down. In, Ga and Zn count as bonded to O within 2.65, 2.35 and 2.5 Å, and to H within 2.45, 2.2 and 2.25, and H to O within 1.3.", "film's_making": "The film is modelled by 8 cubic, periodic and stoichiometric cells of 168 atoms, with no surface and no hydrogen of their own. A learned potential cooled each from a melt, at 10 K/ps from 1,900 to 700 K, at no pressure. r²SCAN relaxed the cells to zero pressure, though a cube keeps a shear stress of about 1 GPa, and aged them: it put a vacancy (neutral, and +2) or a proton at each O, or a hydride beside each metal atom, relaxed, undid that and relaxed again, and kept any form that was over 0.04 eV lower with no O–O or metal–metal bond. A wider search can still find lower ones. A sputtered or ALD film isn't made so, and its structure may differ.", "known_errors": "Against PySCF's r²SCAN with all electrons in 11 small molecules, the gradients at In, Ga and Zn were on average 10 to 12% too small with the usual potentials, and 2 to 4% with semicore ones, which free the next s and p shells. With either they were about 4% too small at O, and 3% too large at H. In four cells of amorphous InGaZnO₄, semicore potentials raised In's by 10%, Ga's by 9% and Zn's by 4%. No value here is corrected for that. In five defects' cells with the usual potentials, a cutoff of 600 eV or four k-points moved an element's in r²SCAN by under 1% on average. No larger cell was tried, and no second code has repeated a film.", "lab_check": "Against seven measured couplings of Zn, Ga and O in crystalline oxides and hydroxides, r²SCAN's median miss was 20%, which misses our bar of 15%, LAK's 20% and HSE06's 18%. r²SCAN's were 20 to 26% too small at three Ga, 43% at the one Zn, and up to 17% too large at three O. With semicore potentials, which we tried afterwards, its median miss was 18%. We found none at In or H, or in a film.", "series": "Quadrupole couplings: added H atoms in amorphous InGaZnO₄", "cell": {"name": "cell 8, site 111", "atoms_with_no_defect": "In24 Ga24 Zn24 O96", "side_Å": 12.92, "film's_density_g/cm³": 5.84}, "charge": "+1", "hydrogen_is": "a hydroxyl", "atoms_within_4_Å_of_the_defect_or_described_below,_by_their_numbers_in_this_cell,_xyz_in_Å": "H 168: 0.00 0.00 0.00; O 111: 0.30 0.11 0.93; O 116: 0.04 -0.27 -2.08; Zn 51: 2.17 -0.53 0.96; O 110: -1.17 2.29 -0.17; In 5: 0.35 2.23 1.50; In 19: -1.64 -0.40 2.34; Zn 48: 2.00 -0.27 -2.08; In 12: 0.31 2.34 -1.69; O 131: 2.54 -1.52 -0.68; Zn 62: -0.41 -2.29 -2.19; O 158: -0.72 -2.29 2.13; O 133: -2.17 -2.38 -1.03; O 79: -1.44 1.70 2.57; O 153: 2.34 1.65 -1.91; Zn 64: -1.15 -3.22 0.53; Zn 57: -2.78 1.71 -1.30; O 159: 3.40 0.90 0.74; O 91: 1.54 3.31 0.17; O 82: -3.36 -0.80 1.25; Ga 42: -3.51 -1.20 -0.53; O 96: 0.27 -3.69 -0.70; Zn 59: -1.16 0.07 -3.59; O 136: 2.33 -1.46 2.73; O 85: -1.66 1.96 -2.92; Ga 32: 0.65 -2.02 3.31", "about_this_form": ["A wider search in r²SCAN has since found a lower form at this site and charge.", "The film doesn't go back once this defect is undone, so its changes include a lasting rearrangement."], "nuclei": [{"nucleus": "²H of atom 168", "is": "a hydroxyl's H", "neighbours_(and_how_many_O_each_metal_has)": "nearest O at 0.980 and 2.10 Å; its O has Zn at 1.98 Å (4 O), In at 2.20 Å (6 O), In at 2.46 Å (6 O)", "C_Q_MHz": {"r²SCAN": 0.253, "LAK": 0.252, "HSE06": 0.254}, "η": {"r²SCAN": 0.01, "LAK": 0.01, "HSE06": 0.02}}, {"nucleus": "¹⁷O of atom 111", "is": "a hydroxyl's O", "neighbours_(and_how_many_O_each_metal_has)": "Zn at 1.98 Å (4 O), In at 2.20 Å (6 O), In at 2.46 Å (6 O); H at 0.980 Å", "from_the_defect_Å": 0.98, "in_the_perfect_film": "Zn at 1.90 Å (3 O), Zn at 1.96 Å (4 O), In at 2.15 Å (6 O), In at 2.35 Å (6 O)", "moved_from_there_Å": 0.17, "in_the_perfect_film_in_r²SCAN": {"C_Q_MHz": 3.02, "η": 0.77}, "C_Q_MHz": {"r²SCAN": -5.97, "LAK": -6.26, "HSE06": -5.97}, "η": {"r²SCAN": 0.27, "LAK": 0.24, "HSE06": 0.26}}, {"nucleus": "⁶⁷Zn of atom 62", "is": "the most changed metal within 4 Å", "neighbours": "O at 2.07, 2.08, 2.11, 2.16 and 2.16 Å; nearest metal Zn at 2.71 Å", "from_the_defect_Å": 3.2, "in_the_perfect_film": "O at 1.90, 1.90 and 1.92 Å; nearest metal Zn at 3.02 Å", "moved_from_there_Å": 2.35, "in_the_perfect_film_in_r²SCAN": {"C_Q_MHz": 54.5, "η": 0.05}, "C_Q_MHz": {"r²SCAN": 8.6, "LAK": 8.9, "HSE06": 8.7}, "η": {"r²SCAN": 0.3, "LAK": 0.31, "HSE06": 0.36}}], "other_atoms_within_4_Å": {"columns": "the atom (and its neighbours), its distance from the defect in Å, C_Q in MHz in the perfect film in r²SCAN, the same here in r²SCAN, LAK and HSE06, and η here in r²SCAN", "rows": ["O 116 (Zn3, was InZn3) 2.10 0.58 2.61 2.31 2.74 0.14", "Zn 51 (4 O) 2.43 -12.8 9.9 10.1 10.4 0.61", "O 110 (In3Zn) 2.58 4.19 4.83 4.41 5.13 0.66", "In 5 (6 O) 2.71 -187 -212 -212 -223 0.70", "In 19 (6 O) 2.89 139 188 186 200 0.48", "Zn 48 (4 O) 2.90 16.9 12.6 12.8 13.0 0.58", "In 12 (5 O, was 6 O) 2.90 -240 248 246 261 0.74", "O 131 (Zn4) 3.04 1.60 2.54 2.29 2.66 0.66", "O 158 (InGaZn) 3.21 4.71 4.74 4.37 4.95 0.57", "O 133 (GaZn3) 3.38 3.43 3.29 3.09 3.44 0.76", "O 79 (In3) 3.40 3.07 3.42 3.11 3.58 0.52", "O 153 (In2Zn2) 3.44 -1.13 -2.53 -2.52 -2.60 0.26", "Zn 64 (4 O) 3.46 21.3 18.6 18.9 18.8 0.74", "Zn 57 (4 O) 3.51 32.9 31.7 32.2 32.0 0.34", "O 159 (InZn2) 3.60 5.09 5.22 4.84 5.48 0.69", "O 91 (In4) 3.65 2.69 2.50 2.30 2.69 0.90", "O 82 (In2Ga) 3.68 4.82 4.93 4.55 5.24 0.33", "Ga 42 (4 O) 3.75 11.9 11.5 11.7 12.1 0.91", "O 96 (Zn4) 3.76 3.42 5.00 4.66 5.21 0.15", "Zn 59 (4 O) 3.77 24.6 26.3 26.9 26.6 0.76", "O 136 (Ga2Zn) 3.87 4.07 4.28 3.94 4.45 0.73", "O 85 (InGaZn2) 3.89 -2.85 -2.75 -2.58 -2.88 0.15", "Ga 32 (4 O) 3.94 11.8 11.7 11.7 12.4 0.43"]}, "run_times": ["r²SCAN ground state, with core levels and field gradients, in VASP, 2 runs (168 to 169 atoms): 492 to 896 s each on 16 vCPUs (AMD EPYC).", "LAK ground state, with core levels and field gradients, in VASP (169 atoms): 868 s on 16 vCPUs (AMD EPYC).", "HSE06 ground state, with core levels and field gradients, in VASP (169 atoms): 3,056 s on 16 vCPUs (Intel Xeon)."]}